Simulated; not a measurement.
{"property": "migration barrier, by several methods", "host": "SiC", "host_structure": "4H", "defect": "interstitial La", "charge": 3, "unpaired_electrons": 0, "definition": "The highest point of the lowest path that was found on which the guest can travel without end in at least one direction, counted from the defect's lowest form (a form is a relaxed local minimum), at a fixed charge and spin. As for diffusion in equilibrium, the path needn't pass through that form, though a guest that starts there has to get out of it first. The guest may take a host atom's site while that atom stays beside it (within 3.3 Å for the lowest form, unless the path has a lower one, and about 4.7 Å on the way, or 0.3 Å more in the larger cell). It leaves out the energy to form the defect, and any trapping at others. That path is r²SCAN's, for travel within the (0 0 1) plane. Only this charge was tried. It needn't be the stable one at a given Fermi level.", "in_every_method": "The structures are r²SCAN's, in fixed supercells on the host's r²SCAN lattice, and the other methods' values are at those. A method shares the doubts of those that it builds on. There is no zero-point, thermal or spin–orbit term, and the two functionals have no added dispersion term. The values are for supercells with no spin polarisation, and a state with opposite moments on two parts of the defect can be lower. A charged cell has a uniform background, and no correction, which would nearly cancel in a barrier.", "check_against_measurements": "Only the two functionals were set against measurements of anything like this defect. The search can miss a lower form or path, which no later method would mend, and a measured barrier can include trapping or be along a harder direction.", "methods": [{"method": "r²SCAN", "program": "dft", "how": "Plane-wave PAW DFT, on the host's r²SCAN lattice, with the supercell fixed and all atoms free. Forms were relaxed from many starts and joined by climbing-image elastic bands, in r²SCAN at 420 eV, in 96 sites with one mean-value k-point. The search then went on from its low forms and hops in 400 sites with one mean-value k-point. In all it took 155 relaxations and 124 bands in r²SCAN. r²SCAN's barrier is from single points on the deciding structures, at 520 eV with 2×2×2 k-points. Those runs were made earlier, and aren't among the times below.", "known_error": "It missed 10 loosely measured barriers of interstitials, most in nitrides, by 0.43 eV on average (at worst 1.15 too low).", "barrier_eV": 2.7}, {"method": "HSE06", "program": "dft", "how": "r²SCAN's value, plus the change from r²SCAN to HSE06 in self-consistent single points, in 96 sites at 520 eV with one mean-value k-point.", "known_error": "With its own structures it did about as well as r²SCAN on those.", "barrier_eV": 2.7}, {"method": "RPA+ on r²SCAN's orbitals", "program": "dft", "how": "r²SCAN's value, plus the change from r²SCAN to exact exchange with random-phase correlation and a local short-range correction, evaluated once on r²SCAN's orbitals. That is for the whole cell of 96 sites at 500 eV, without the cores' correlation, at the one k-point (½, ½, 0).", "known_error": "It wasn't checked on this sort of defect, and was no nearer than r²SCAN to other guests' measured barriers. Another k-point moved its change by up to 0.24 eV in a test with a small gap, and by 0.03 or less in four others.", "barrier_eV": 2.63, "each_run_with_its_scf": ["9.9 minutes on 32 vCPUs, with 18 GiB", "11.4 minutes on 32 vCPUs, with 18 GiB"]}, {"method": "RPA+ on HSE06's orbitals", "program": "dft", "how": "HSE06's value, plus the change from HSE06 to exact exchange with random-phase correlation and a local short-range correction, evaluated once on HSE06's orbitals. That is for the whole cell of 96 sites at 500 eV, without the cores' correlation, at the one k-point (½, ½, 0).", "known_error": "It wasn't checked on this sort of defect, and was no nearer than r²SCAN to other guests' measured barriers. Other k-points moved its change by up to 0.05 eV in five hops in Si and Ge.", "barrier_eV": 2.61, "each_run_with_its_scf": ["13.3 minutes on 32 vCPUs, with 22 GiB", "12.0 minutes on 32 vCPUs, with 22 GiB"]}, {"method": "CCSD(T) embedded in RPA+", "program": "dft", "how": "The value in RPA+ on HSE06's orbitals, plus the change when coupled cluster with singles, doubles and perturbative triples replaces it for 80 electrons on and around 1 La, 2 Si and 9 C, in the same cell and at the same k-point. It keeps about 8 to 11 virtual natural orbitals for each occupied one, with an MP2 correction for more. The rest of the crystal stays in RPA+.", "known_error": "It wasn't checked on this sort of defect, and was no nearer than r²SCAN to other guests' measured barriers. A larger region or more virtual orbitals moved it by up to 0.03 eV in five simple closed-shell hops.", "barrier_eV": 2.52, "each_run_with_its_scf_and_rpa": ["85.0 minutes on 60 vCPUs, with 49 GiB", "60.3 minutes on 60 vCPUs, with 49 GiB"]}], "warnings_in_those_runs": {"correlation_precision": "With these settings, the correlated method runs partly below double precision."}, "structures": {"about": "r²SCAN's places in the smaller cell, in Å, of the atoms near the change, at the minimum and then at the saddle, where like atoms are paired by nearness. The saddle needn't lie beside the minimum, so the arrows needn't show a single hop, and an atom's periodic image may be nearer to the guest than the place that is shown. A star marks CCSD(T)'s region.", "unit_cell_ang": [[3.078, 0.0, 0.0], [-1.539, 2.665, 0.0], [0.0, 0.0, 10.077]], "supercell_ang": [[0.0, 0.0, 10.077], [0.0, 10.661, 0.0], [-9.233, -5.33, 0.0]], "atoms": ["La* 0.00 0.00 0.00 → 0.57 -0.32 1.78", "Si* 1.12 -0.64 2.78 → 2.31 -1.34 3.39", "Si* -1.94 1.12 1.48 → -0.55 0.32 -0.46", "C* -2.16 1.25 -0.33 → -2.09 1.21 -0.53", "C* -0.56 0.33 2.39 → -1.14 0.66 2.34", "C* -1.97 2.86 2.10 → -2.02 3.05 2.07", "C* -3.46 0.28 2.10 → -3.65 0.22 2.06", "C* 1.12 -0.64 4.65 → 1.16 -0.67 4.68", "C* -0.40 -2.09 -0.62 → -0.39 -1.55 -0.44", "C* 1.61 1.40 -0.62 → 1.14 1.11 -0.44", "C* 1.08 -2.40 2.06 → 1.29 -2.61 2.13", "C* 2.63 0.27 2.06 → 2.91 0.18 2.13", "C 2.67 -3.31 4.60 → 2.67 -3.25 4.56", "C 4.20 -0.66 4.60 → 4.15 -0.69 4.56", "Si 2.63 -3.30 2.73 → 2.77 -3.54 2.65", "Si 4.17 -0.63 2.73 → 4.45 -0.64 2.65", "Si -2.00 3.07 0.09 → -1.97 2.95 0.20", "Si -3.66 0.20 0.09 → -3.54 0.23 0.19", "Si -0.31 2.11 2.93 → -0.55 2.21 2.82", "Si -3.64 2.10 2.86 → -3.44 1.98 2.72", "Si -1.98 -0.79 2.93 → -2.19 -0.63 2.82", "C -0.37 0.21 -2.80 → -0.43 0.24 -2.91", "Si 1.13 -2.45 5.23 → 1.08 -2.47 5.32", "Si 2.69 0.24 5.23 → 2.67 0.30 5.32", "C 4.16 -2.40 2.08 → 4.24 -2.45 2.09", "Si -1.96 1.13 -2.29 → -2.05 1.18 -2.41", "Si 1.28 1.21 -2.38 → 1.17 1.15 -2.36", "Si -0.41 -1.71 -2.38 → -0.42 -1.59 -2.35", "Si 2.83 0.30 0.16 → 2.78 0.20 0.16", "Si 1.16 -2.60 0.16 → 1.21 -2.51 0.16", "Si 4.18 -2.41 5.26 → 4.25 -2.46 5.26", "C 2.62 -1.51 -0.44 → 2.70 -1.56 -0.43", "Si 2.68 2.03 2.73 → 2.71 1.97 2.76", "Si -0.42 -3.34 2.73 → -0.35 -3.33 2.76", "Si -0.41 0.23 5.34 → -0.44 0.25 5.18", "Si -1.96 -2.53 0.18 → -1.95 -2.42 0.21", "Si 1.21 2.97 0.18 → 1.12 2.89 0.21", "C 1.14 2.91 2.10 → 1.11 2.81 2.10", "C -1.95 -2.44 2.10 → -1.88 -2.37 2.10"]}, "run_times": ["r²SCAN single point, in the DFT code, 2 runs (97 atoms): 10 to 11 s each on 16 vCPUs (AMD EPYC).", "HSE06 single point, in the DFT code, 2 runs (97 atoms): 45 to 46 s each on 16 vCPUs (AMD EPYC).", "RPA+ single point on r²SCAN's orbitals, in the DFT code, 2 runs (97 atoms): 595 to 687 s each on 32 vCPUs (AMD EPYC).", "RPA+ single point on HSE06's orbitals, in the DFT code, 2 runs (97 atoms): 719 to 798 s each on 32 vCPUs (AMD EPYC).", "CCSD(T) within RPA+ single point on HSE06's orbitals, in the DFT code, 2 runs (97 atoms): 3,619 to 5,100 s each on 60 vCPUs (Intel Xeon)."]}